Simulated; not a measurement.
{"formula": "BaAl2O4", "space_group": "P6_3", "property": "point defect", "of": {"defect": "C on O's site", "site": ["O", "6c", 0.1818, 0.6846, 0.7439]}, "method": {"name": "r²SCAN supercell at one k-point, searched from several starting structures in PBEsol, corrected for its size, and set against HSE06's band edges", "program": "VASP 6.6.1, with our DFT code for the band edges and the permittivity, and pydefect 0.10.1 for the correction", "known_error": "Twenty-four acceptors' levels were 0.26 eV from measured ones on average, and mostly too deep; formation energies were 0.5 eV off for Schottky and Frenkel pairs, nearly all in halides, and a like calculation of neutral oxygen vacancies was 0.8 eV off."}, "notes": ["Each charge's spin was chosen in PBEsol, at a k-point that splits degenerate levels, so a higher one may be the true one. Only the nearest neighbours are listed, so longer bonds may be left out.", "The remaining notes are on the crystal's structure and ground state.", "The gap in r²SCAN is typically 20 to 30% too narrow, by our tests."], "caution": "Some of these results are doubtful; see the notes after them.", "values": {"stable_charges": null, "transition_levels": null, "formation_energy_with_fermi_level_at_valence_band_top_eV": null, "formation_energy_with_fermi_level_in_mid_gap_eV": null}, "structure": {"cell": {"a": 10.458, "c": 8.789}, "sites": [["Ba", "2a", 0, 0, 0], ["Ba", "6c", 0.0077, 0.5009, 0.0121], ["Al", "2b", "1/3", "2/3", 0.2018], ["Al", "2b", "1/3", "2/3", 0.8009], ["Al", "6c", 0.1539, 0.3281, 0.7048], ["Al", "6c", 0.1552, 0.3311, 0.3181], ["O", "2b", "1/3", "2/3", 1.0013], ["O", "6c", -0.0031, 0.8197, 0.7342], ["O", "6c", -0.0004, 0.3136, 0.8006], ["O", "6c", 0.1112, 0.3212, 0.5114], ["O", "6c", 0.1818, 0.6846, 0.7439], ["O", "6c", 0.1792, 0.5009, 0.2565]], "relaxed_in": "r²SCAN", "starting_structure": "a measured one from the Crystallography Open Database"}, "ground_state": {"method": "r²SCAN", "program": "our DFT code", "energy_above_hull_meV_per_atom": 0, "magnetic_order": "none"}, "notes_on_the_results": {"notes": ["Charges from +4 to −2 were calculated, in a supercell of 112 atoms whose images lie 10.5 Å apart. There, at one mean-value k-point, away from Γ, VASP relaxed 22 defect structures with PBEsol, and then, with r²SCAN, the best at each charge that the defect held. A relaxation stops, often at its first step in the second functional, once it is predicted to gain under 4 meV more in the first or 8 meV in the second, and that gain is counted. One that runs out of steps may have up to 50 meV left. The size correction (after Kumagai and Oba) uses a static permittivity of 10.6 to 10.8 by axis. Of two sites it is on the one that is lowest at a charge of −2, by 0.27 eV in PBEsol. Its other charges were started only there, and on another site its levels may differ. Of the six sites that O has, only three were calculated.", "The band edges are HSE06's, by our DFT code, 5.8 eV apart. Aligned by the mean electrostatic potential, HSE06's valence-band top lies 0.81 eV below r²SCAN's, and its conduction-band bottom 0.26 eV above r²SCAN's, whose gap is 4.74 eV with the supercell's settings. Unless it is said below, a deep level stays put while those edges move, so its depth changes by that edge's shift.", "The defect's levels aren't settled, since at a charge of +4 and +1 a run didn't finish or didn't settle.", "The study goes on without counting those runs of the defect, so none of the numbers below is settled. That leaves no calculated state at a charge of +4, though one there may be stable. It may lie far lower, so any formation energy below may be far too high, and any charge beyond those that were calculated is a guess. As the Fermi level rises through the gap, the defect's charge goes from +3 to +2, then +1, then 0, then −1, then −2. (+3/+2) lies 1.15 eV above the valence-band top and 4.65 eV below the conduction-band bottom. (+2/+1) lies 1.86 eV above the valence-band top and 3.94 eV below the conduction-band bottom. (+1/0) lies 2.05 eV above the valence-band top and 3.75 eV below the conduction-band bottom. (0/−1) lies 3.97 eV above the valence-band top and 1.83 eV below the conduction-band bottom. (−1/−2) lies 4.91 eV above the valence-band top and 0.90 eV below the conduction-band bottom.", "At a charge of −2, it has 2 Al at 1.86 Å and 1 Ba at 2.66 Å, where O had 2 Al at 1.76 Å and 1 Ba at 2.83 Å. At a charge of −1, with one unpaired electron and 72% of the atoms' spin on one C, it has 2 Al at 1.91 Å and 1 Ba at 2.72 Å, where O had 2 Al at 1.76 Å and 1 Ba at 2.83 Å. At a charge of 0, with two unpaired electrons and 78% of the atoms' spin on one C, it has 2 Al at 1.94 Å, where O had 2 Al at 1.76 Å. At a charge of +1, with one unpaired electron and 67% of the atoms' spin on one C, it has 1 O at 1.49 Å and 1 Al at 1.90 Å, where O had 2 Al at 1.76 Å (of which 1 Al is now 1.96 Å away), and lies 0.6 Å off the site, and 2 O atoms have moved 0.9 to 1.0 Å towards the defect's site. At a charge of +2, it has 1 O at 1.33 Å and 1 Al at 1.92 Å, where O had 2 Al at 1.76 Å (of which 1 Al is now 2.02 Å away), and lies 0.6 Å off the site, and 2 O atoms have moved 1.0 to 1.1 Å towards the defect's site.", "Formation energy, not settled: 3.31 eV with the Fermi level in mid-gap (−1.76 eV at the valence-band top and 0.58 eV at the conduction-band bottom), under the conditions of growth that favour the defect most, with chemical potentials, counted from the elements at 0 K, of −0.12 eV for C and −5.60 eV for O, in equilibrium with solid Ba₇Al₁₀ from the Materials Project, solid Al₄C₃ from the Materials Project and solid BaC₆ from the Materials Project. Where the energy is below zero, the defect would form until it had moved the Fermi level.", "At a charge of +1 the defect can capture an electron from the conduction-band bottom, which frees 3.75 eV. Its luminescence isn't settled, since its levels aren't, so these numbers are only for information. The atoms then move, by 10.1 amu^½ Å in mass-weighted distance, and give 4.06 eV to phonons, which is more than that, so it gives off no light. Of that relaxation, 0.23 eV is the correction for the cell's size, mostly for the ions' polarisation beyond it. The motion and its forces are only those within the cell. By the forces that set off that motion, the phonons' mean energy is 8 meV, and so the Huang–Rhys factor is 539. The two states' parabolas cross 0.01 eV up, which is the classical barrier to capture without light. Any error in HSE06's gap passes into these energies.", "At a charge of +4 and +1 at least one starting structure didn't settle, or rearranged the whole cell, and is left out. It didn't settle on every site, so a lower one may have been missed."]}, "run_times": {"this_property": ["Our DFT code, r²SCAN single point (56 atoms, 3×3×3 k-mesh): 14 s on 16 vCPUs (AMD EPYC).", "Our DFT code, HSE06 single point with band energies (56 atoms, 12 k-points, bands at 1 k-point): 3.6 min on 32 vCPUs (AMD EPYC).", "Our DFT code, r²SCAN single point with band energies (56 atoms, 36 k-points, bands at 4 k-points): 24 s on 16 vCPUs (AMD EPYC).", "Our DFT code, r²SCAN DFPT Γ-point phonons, permittivity and Born charges with their ground state (56 atoms, 3×3×3 k-mesh, further k-points of its own for the field's response): 6.1 min on 16 vCPUs (AMD EPYC).", "pydefect, finite-size charge corrections, 19 runs: 2 to 5 s each on 4 vCPUs, summing to 52 s.", "Its runs, timed or not, include those on the perfect crystal, and any on an element, but not those behind its hull of competing phases."]}}